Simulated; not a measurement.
{"formula": "La2GeI2", "space_group": "R-3m", "property": "point defect", "of": {"defect": "interstitial H"}, "method": {"name": "HSE06 supercell at one k-point, with the atoms held where r²SCAN+rVV10 left them after a search in PBEsol, and corrected for its size", "program": "VASP 6.6.1, with our DFT code for the band gap and the permittivities, and pydefect 0.10.1 for the correction", "known_error": "Hydrogen's levels were 0.09 eV from measured ones on average in eight semiconductors."}, "notes": ["Charges from +1 to −1 were calculated, in a supercell of 50 atoms whose images lie 11.8 Å apart. There, at one mean-value k-point, away from Γ, VASP relaxed twelve defect structures with PBEsol, and then, with r²SCAN+rVV10, the best at each charge that the defect held. A relaxation stops, often at its first step in the second functional, once it is predicted to gain under 4 meV more in the first or 8 meV in the second, and that gain is counted. One that runs out of steps may have up to 50 meV left. The size correction (after Kumagai and Oba) uses a static permittivity of 7 to 35 by axis.", "Only its likeliest places were calculated, so a lower one may have been missed. Only the nearest neighbours are listed, so longer bonds may be left out."], "caution": "Some of these results are doubtful; see the notes after them.", "values": {"host_band_gap_eV": 0.7, "stable_charges": [1, -1], "further_charges_may_be_stable": true, "transition_levels": [{"charges": "+1/-1", "above_valence_band_eV": 0.63, "below_conduction_band_eV": 0.07}]}, "structure": {"cell": {"a": 4.47, "c": 32.493}, "sites": [["La", "6c", 0, 0, 0.3851], ["Ge", "3a", 0, 0, 0], ["I", "6c", 0, 0, 0.2183]], "relaxed_in": "r²SCAN+rVV10", "starting_structure": "a measured one from the Crystallography Open Database"}, "ground_state": {"method": "r²SCAN+rVV10", "program": "our DFT code", "energy_above_hull_meV_per_atom": 0, "magnetic_order": "none"}, "notes_on_the_results": {"notes": ["VASP then ran HSE06 on three of the defect's structures and on the perfect cell, with the atoms held. Those are the states that were stable in r²SCAN or might become so, and the hybrid hasn't tested any other charge. The valence-band top is the perfect cell's highest level, moved by r²SCAN's step from its k-point to the true top, and the gap of 0.7 eV is HSE06's by our DFT code. These values leave out spin–orbit coupling, which narrows the ground state's gap by 0.08 eV.", "As the Fermi level rises through the gap, the defect's charge goes from +1 to −1. (+1/−1) lies 0.63 eV above the valence-band top and 0.07 eV below the conduction-band bottom. It takes more than one electron at once, but there the charge 0 lies 0.05 eV higher by a hydrogen-like estimate, so near that a negative U isn't shown.", "Counting from the valence-band top, the study from r²SCAN+rVV10's energies, in the same gap, has (+1/−1) at 0.59 eV.", "At a charge of +1, it has 1 Ge at 1.68 Å. At a charge of −1, it has 4 La at 2.37 to 2.55 Å and 3 Ge at 2.88 Å.", "Much of the conduction-band bottom lies on La, whose 4f levels r²SCAN+rVV10 misplaces, so the defect's levels are less sure than usual.", "The level (+1/−1) lies so near the conduction-band bottom that the charge −1 may not be stable.", "The remaining notes are on the crystal's structure and ground state.", "At its size, the gap in r²SCAN+rVV10 is typically 20 to 40% too narrow, by our tests, and can be under half the real one."]}, "run_times": {"this_property": ["Our DFT code, r²SCAN single point, 2 runs (5 atoms): 6 s (50 k-points) and 8 s (338 k-points) on 4 vCPUs (AMD EPYC).", "Our DFT code, r²SCAN single point with band energies, 2 runs (5 atoms, 121 k-points): 9 s (bands at 95 k-points) and 9 s (bands at 34 k-points) on 4 vCPUs (AMD EPYC).", "Our DFT code, HSE06 single point with band energies (5 atoms, 100 k-points, bands at 3 k-points): 80 s on 16 vCPUs (Intel Xeon).", "Our DFT code, r²SCAN single point with band energies (5 atoms, 98 k-points, bands at 4 k-points): 9 s on 4 vCPUs (Intel Xeon).", "Our DFT code, r²SCAN DFPT Γ-point phonons, permittivity and Born charges with their ground state (5 atoms, 338 k-points, further k-points of its own for the field's response): 88 s on 16 vCPUs (Intel Xeon).", "pydefect, finite-size charge corrections, 14 runs: 2 to 3 s each on 4 vCPUs (AMD EPYC), summing to 31 s.", "Its runs, timed or not, include those on the perfect crystal, and the semilocal search for the defect's structures."]}}